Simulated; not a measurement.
{"series": "Scattering at one chosen face of each conductor, with one adsorbed Rh in the cell", "what_changes": "the conductor, and with it the face", "about": "These values are gathered from the members' own records, and the series may have further members that aren't given here. A pair of members is compared in the methods that have both. The methods disagree on it if two put it in opposite orders, each by more than any stated margin, and it's otherwise too close to tell if one is within that margin. Signs are counted likewise. A percentage is null where the mean size is within the margin. Agreement between methods doesn't show that they're right.", "quantities": [{"quantity": "the defect's cross-section, in Å²", "methods_and_checks": ["Plane-wave PAW DFT in the DFT code gave the probabilities with which the face reflects each Bloch state at the Fermi level of a half-infinite crystal into each other one. Boltzmann's equation then gave what that costs a current along the face, with the crystal's own band velocities and one mean free path for all states. Nothing is fitted. Structures were relaxed in r²SCAN (with rVV10 under a sheet), in cells about 1 nm wide, but for steps and ordered layers. A learned potential first relaxed any defects and roughness, and annealed or melted any cover that was laid at random, which may have ordered. All methods share those structures. Faces and their endings were chosen by their geometry, and not by their energies. drift_lost is 0 for a face that keeps every electron's velocity along it, and 1 for a diffuse one, and it passes 1 where electrons are turned back. One minus it is the specularity that gives a thick film the same resistivity under Fuchs' boundary condition on this crystal's own Fermi surface. That isn't the one that the free-electron formula would fit, nor the share that keeps its wavevector. The added resistivity times the thickness is for one such face on a film that is much thicker than the mean free path, and doesn't depend on that path. Both are means over the current's directions in the face, unless one is named. A point defect's cross-section is the rise in drift_lost over the flat bare face's, times the area for each defect. The atoms are frozen. Left out are roughness on scales beyond the cell, any conduction by surface states or by a covering layer itself, collisions while an electron lingers at the face, and a thin film's own quantised bands. This method missed its lab check. The main method differed from 14 measured rises in resistivity of thin single-crystal films, of 6 elemental metals, by a factor of 1.8 on average (all too low), with a guessed roughness or cover and the other face diffuse. In the one magnet it was over fourfold too low. It differed from 12 measured effects of covering or roughening a face by a factor of 2.0 on average, and on differences between one metal's covers did hardly better than predicting none. Nearly all of those measurements are from one laboratory. No compound has a firm check. Earlier calculations of scattering at faces missed too. For adsorbates in eight small cells, a cutoff of 570 eV, a thicker slab and a denser self-consistent mesh each moved drift_lost by at most 1.5%, four times the summed k-points by at most 3% (but one bare face's by 7%), and a deeper and finer relaxation by at most 6%. Cells 1.5 times as wide moved it by at most 3% for four rough faces and by +13% for an oxidised one, and raised four lone adsorbates' cross-sections by 0 to 23%. A smearing of 0.2 eV can itself change a face's reflections. Quantum wave packets, in tight-binding models fitted to DFT, were run on wide unrelaxed films 4 to 10 nm thick, with a lifetime of 15 fs. Their rise over the bulk's resistivity was the following multiple of this model's for the same finite film: 1.07 to 1.4 for rough Cu(111) and Cu(100), 1.4 to 1.6 for rough Rh(111), 1.6 to 2.4 for rough Mo(100), 0.8 to 0.9 for flat Cu(111), 1.2 to 1.3 for flat Rh(111), and 1.6 to 1.9 for flat Mo(100). On flat Cu(100) they gave a rise of 2 to 4%, where this model gives under 0.5%."], "members": [{"member": "Rh(111)", "note": "It has one in each 100 Å².", "r²SCAN": 17.9, "PBEsol": 18.2, "LAK": 18.0}, {"member": "RhAl(110)", "note": "It has one in each 100 Å². Its own record has a doubt."}]}, {"quantity": "the rise in resistivity times thickness for one defect on each nm², in µΩ cm nm", "methods_and_checks": ["Plane-wave PAW DFT in the DFT code gave the probabilities with which the face reflects each Bloch state at the Fermi level of a half-infinite crystal into each other one. Boltzmann's equation then gave what that costs a current along the face, with the crystal's own band velocities and one mean free path for all states. Nothing is fitted. Structures were relaxed in r²SCAN (with rVV10 under a sheet), in cells about 1 nm wide, but for steps and ordered layers. A learned potential first relaxed any defects and roughness, and annealed or melted any cover that was laid at random, which may have ordered. All methods share those structures. Faces and their endings were chosen by their geometry, and not by their energies. drift_lost is 0 for a face that keeps every electron's velocity along it, and 1 for a diffuse one, and it passes 1 where electrons are turned back. One minus it is the specularity that gives a thick film the same resistivity under Fuchs' boundary condition on this crystal's own Fermi surface. That isn't the one that the free-electron formula would fit, nor the share that keeps its wavevector. The added resistivity times the thickness is for one such face on a film that is much thicker than the mean free path, and doesn't depend on that path. Both are means over the current's directions in the face, unless one is named. A point defect's cross-section is the rise in drift_lost over the flat bare face's, times the area for each defect. The atoms are frozen. Left out are roughness on scales beyond the cell, any conduction by surface states or by a covering layer itself, collisions while an electron lingers at the face, and a thin film's own quantised bands. This method missed its lab check. The main method differed from 14 measured rises in resistivity of thin single-crystal films, of 6 elemental metals, by a factor of 1.8 on average (all too low), with a guessed roughness or cover and the other face diffuse. In the one magnet it was over fourfold too low. It differed from 12 measured effects of covering or roughening a face by a factor of 2.0 on average, and on differences between one metal's covers did hardly better than predicting none. Nearly all of those measurements are from one laboratory. No compound has a firm check. Earlier calculations of scattering at faces missed too. For adsorbates in eight small cells, a cutoff of 570 eV, a thicker slab and a denser self-consistent mesh each moved drift_lost by at most 1.5%, four times the summed k-points by at most 3% (but one bare face's by 7%), and a deeper and finer relaxation by at most 6%. Cells 1.5 times as wide moved it by at most 3% for four rough faces and by +13% for an oxidised one, and raised four lone adsorbates' cross-sections by 0 to 23%. A smearing of 0.2 eV can itself change a face's reflections. Quantum wave packets, in tight-binding models fitted to DFT, were run on wide unrelaxed films 4 to 10 nm thick, with a lifetime of 15 fs. Their rise over the bulk's resistivity was the following multiple of this model's for the same finite film: 1.07 to 1.4 for rough Cu(111) and Cu(100), 1.4 to 1.6 for rough Rh(111), 1.6 to 2.4 for rough Mo(100), 0.8 to 0.9 for flat Cu(111), 1.2 to 1.3 for flat Rh(111), and 1.6 to 1.9 for flat Mo(100). On flat Cu(100) they gave a rise of 2 to 4%, where this model gives under 0.5%."], "members": [{"member": "Rh(111)", "note": "It has one in each 100 Å².", "r²SCAN": 0.93, "PBEsol": 0.95, "LAK": 0.93}, {"member": "RhAl(110)", "note": "It has one in each 100 Å². Its own record has a doubt."}]}]}